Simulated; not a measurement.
{"series": "A molecule breaks one of a surface atom's bonds (the etchant: HF; the proton's relay: H₂O; the atom's end groups: (CH₃); the atom's bonds to the solid: 3; the kind of bond: one to the solid)", "what_changes": "the surface and its site", "about": "These values are gathered from the members' own records, and the series may have further members that aren't given here. A pair of members is compared in the methods that have both. The methods disagree on it if two put it in opposite orders, each by more than any stated margin, and it's otherwise too close to tell if one is within that margin. Signs are counted likewise. A percentage is null where the mean size is within the margin. Agreement between methods doesn't show that they're right.", "quantities": [{"quantity": "the barrier from the lowest earlier minimum on the surface to the saddle, in eV", "methods_and_checks": ["Plane-wave PAW DFT on slabs in VASP 6.6.1, with no zero-point terms. A learned potential proposed the structures, r²SCAN+rVV10 converged them, and any other method is a single point on those. Where 17 saddles from the same search were set against experiments, mostly for small molecules on silicon and metals, r²SCAN+rVV10's energy from the gas was off by 0.38 eV on average (70% of their mean size), and too low in 16. Against seven measured activation energies of eliminations from silanes, halodisilanes and germanes in the gas, r²SCAN+rVV10 with zero-point terms was off by 0.18 eV on average (8%), and missed our mark on the changes between like reactions (0.28 eV off, or about 100% of their mean size). On those molecules ωB97M-V (7%) and CCSD(T) (5%) met our marks. The highest step of one atom's removal didn't predict the measured activation energies of eight whole etches of Si and SiO₂, and missed our mark. Three of those, all by halogens or their atoms, had a stage for which no path to a stable product was found, and the other five were off by 0.8 eV on average (about 80%). These checks, and any counts of repeated searches, are from calculations in our DFT code, another code. The quickest 26 of 28 steps that were searched afresh in both codes had the same sort of outcome, though in one a search found only a part of the path. Their r²SCAN+rVV10 barriers and other energies differed by a mean 0.018 eV (under 2%), and by at most 0.05 eV but for two reaction energies (0.13 and 0.28 eV), whose searches probably found different products. The other 2 weren't compared. RPBE has no dispersion term, so can put a state that dispersion binds, as it does a large adsorbed molecule, far too high. The methods' agreement is therefore also counted without it. A value “on a cluster” is a hybrid's on the slab, corrected to the named method on a cluster that is cut from it, and so isn't independent of that hybrid's."], "members": [{"member": "Si(111), with one CH₃ on each top Si atom; site 1; (*Si)₃Si(CH₃); bond to *Si (a back bond)", "r²SCAN+rVV10": 2.99, "CCSD(T) on a cluster": 3.57, "HSE06-D3(BJ)": 3.37, "rev-vdW-DF2": 2.95, "RPBE": 4.01, "ωB97M-V on a cluster": 3.37}, {"member": "amorphous SiO₂ with 4.1 Si–CH₃ per nm²; site 1; (*O)₃Si(CH₃); bond to *O (a back bond)", "note": "Its own record lists a doubt. Its layer is crowded, and the value includes that strain or its relief.", "r²SCAN+rVV10": 0.84, "CCSD(T) on a cluster": 1.13, "HSE06-D3(BJ)": 1.04, "rev-vdW-DF2": 0.88, "RPBE": 1.27, "ωB97M-V on a cluster": 1.01}, {"member": "amorphous SiO₂ with 4.1 Si–CH₃ per nm²; site 3; (*O)₃Si(CH₃); bond to *O (a back bond)", "note": "Its own record lists a doubt. Its layer is crowded, and the value includes that strain or its relief.", "r²SCAN+rVV10": 0.99, "CCSD(T) on a cluster": 1.24, "HSE06-D3(BJ)": 1.17, "rev-vdW-DF2": 0.96, "RPBE": 1.27, "ωB97M-V on a cluster": 1.13}, {"member": "α-cristobalite SiO₂(101) with 4.9 Si–CH₃ per nm²; site 1; (*O)₃Si(CH₃); bond to *O (a back bond)", "r²SCAN+rVV10": 1.35, "CCSD(T) on a cluster": 1.43, "HSE06-D3(BJ)": 1.39, "rev-vdW-DF2": 1.36, "RPBE": 1.52, "ωB97M-V on a cluster": 1.32}, {"member": "α-cristobalite SiO₂(101) with 4.9 single silanols per nm²; site 1; (*O)₃Si(CH₃); bond to *O (a back bond)", "r²SCAN+rVV10": 1.61, "CCSD(T) on a cluster": 1.61, "HSE06-D3(BJ)": 1.7, "rev-vdW-DF2": 1.68, "RPBE": 1.95, "ωB97M-V on a cluster": 1.57}, {"member": "β-Si₃N₄(0001) with 6.0 NH₂ and 6.0 NH per nm²; site 1; (*N)₂(*NH)Si(CH₃); bond to *NH (a back bond)", "note": "Its own record lists a doubt. The bond may stay as a dative one, so this is an addition across it. In its adsorbed complex a proton is shared or has passed to a base.", "r²SCAN+rVV10": 1.35, "CCSD(T) on a cluster": 1.36, "HSE06-D3(BJ)": 1.41, "rev-vdW-DF2": 1.35, "RPBE": 1.64, "ωB97M-V on a cluster": 1.27}], "agreement": {"margin": 0.03, "all methods but CCSD(T) on a cluster and RPBE and ωB97M-V on a cluster": {"on_each_member's_sign": {"agree": 6, "disagree": 0}, "on_each_pair's_order": {"agree": 14, "disagree": 0, "too_close_to_tell": 1}}, "all methods": {"on_each_member's_sign": {"agree": 6, "disagree": 0}, "on_each_pair's_order": {"agree": 13, "disagree": 1, "too_close_to_tell": 1}}, "HSE06-D3(BJ) against r²SCAN+rVV10": {"on_each_member's_sign": {"agree": 6, "disagree": 0}, "on_each_pair's_order": {"agree": 14, "disagree": 0, "too_close_to_tell": 1}, "mean_difference": 0.158, "mean_absolute_difference_as_percent_of_the_mean_size": 10.4, "mean_absolute_difference_in_changes_between_members_as_percent_of_their_mean_size": 17.5}, "rev-vdW-DF2 against r²SCAN+rVV10": {"on_each_member's_sign": {"agree": 6, "disagree": 0}, "on_each_pair's_order": {"agree": 14, "disagree": 0, "too_close_to_tell": 1}, "mean_difference": 0.00833, "mean_absolute_difference_as_percent_of_the_mean_size": 2.1, "mean_absolute_difference_in_changes_between_members_as_percent_of_their_mean_size": 6.1}, "CCSD(T) on a cluster against r²SCAN+rVV10": {"on_each_member's_sign": {"agree": 6, "disagree": 0}, "on_each_pair's_order": {"agree": 14, "disagree": 0, "too_close_to_tell": 1}, "mean_difference": 0.202, "mean_absolute_difference_as_percent_of_the_mean_size": 13.3, "mean_absolute_difference_in_changes_between_members_as_percent_of_their_mean_size": 31.0}, "RPBE against r²SCAN+rVV10": {"on_each_member's_sign": {"agree": 6, "disagree": 0}, "on_each_pair's_order": {"agree": 13, "disagree": 0, "too_close_to_tell": 2}, "mean_difference": 0.422, "mean_absolute_difference_as_percent_of_the_mean_size": 27.7, "mean_absolute_difference_in_changes_between_members_as_percent_of_their_mean_size": 37.7}, "ωB97M-V on a cluster against r²SCAN+rVV10": {"on_each_member's_sign": {"agree": 6, "disagree": 0}, "on_each_pair's_order": {"agree": 14, "disagree": 0, "too_close_to_tell": 1}, "mean_difference": 0.09, "mean_absolute_difference_as_percent_of_the_mean_size": 9.2, "mean_absolute_difference_in_changes_between_members_as_percent_of_their_mean_size": 24.6}}}, {"quantity": "the largest rise on the whole way from the reactants to the products, any desorption included, in eV", "methods_and_checks": ["Plane-wave PAW DFT on slabs in VASP 6.6.1, with no zero-point terms. A learned potential proposed the structures, r²SCAN+rVV10 converged them, and any other method is a single point on those. Where 17 saddles from the same search were set against experiments, mostly for small molecules on silicon and metals, r²SCAN+rVV10's energy from the gas was off by 0.38 eV on average (70% of their mean size), and too low in 16. Against seven measured activation energies of eliminations from silanes, halodisilanes and germanes in the gas, r²SCAN+rVV10 with zero-point terms was off by 0.18 eV on average (8%), and missed our mark on the changes between like reactions (0.28 eV off, or about 100% of their mean size). On those molecules ωB97M-V (7%) and CCSD(T) (5%) met our marks. The highest step of one atom's removal didn't predict the measured activation energies of eight whole etches of Si and SiO₂, and missed our mark. Three of those, all by halogens or their atoms, had a stage for which no path to a stable product was found, and the other five were off by 0.8 eV on average (about 80%). These checks, and any counts of repeated searches, are from calculations in our DFT code, another code. The quickest 26 of 28 steps that were searched afresh in both codes had the same sort of outcome, though in one a search found only a part of the path. Their r²SCAN+rVV10 barriers and other energies differed by a mean 0.018 eV (under 2%), and by at most 0.05 eV but for two reaction energies (0.13 and 0.28 eV), whose searches probably found different products. The other 2 weren't compared. RPBE has no dispersion term, so can put a state that dispersion binds, as it does a large adsorbed molecule, far too high. The methods' agreement is therefore also counted without it. A value “on a cluster” is a hybrid's on the slab, corrected to the named method on a cluster that is cut from it, and so isn't independent of that hybrid's."], "members": [{"member": "Si(111), with one CH₃ on each top Si atom; site 1; (*Si)₃Si(CH₃); bond to *Si (a back bond)", "r²SCAN+rVV10": 2.99, "CCSD(T) on a cluster": 3.57, "HSE06-D3(BJ)": 3.37, "rev-vdW-DF2": 2.95, "RPBE": 4.01, "ωB97M-V on a cluster": 3.37}, {"member": "amorphous SiO₂ with 4.1 Si–CH₃ per nm²; site 1; (*O)₃Si(CH₃); bond to *O (a back bond)", "note": "Its own record lists a doubt. Its layer is crowded, and the value includes that strain or its relief. It includes the relay's own desorption. In r²SCAN+rVV10 its surface after the step lies 1.94 eV above the lowest product found, so a better way to the gas may need up to that much less.", "r²SCAN+rVV10": 0.88, "CCSD(T) on a cluster": 1.13, "HSE06-D3(BJ)": 1.04, "rev-vdW-DF2": 0.9, "RPBE": 1.27, "ωB97M-V on a cluster": 1.01}, {"member": "amorphous SiO₂ with 4.1 Si–CH₃ per nm²; site 3; (*O)₃Si(CH₃); bond to *O (a back bond)", "note": "Its own record lists a doubt. Its layer is crowded, and the value includes that strain or its relief.", "r²SCAN+rVV10": 0.99, "CCSD(T) on a cluster": 1.24, "HSE06-D3(BJ)": 1.17, "rev-vdW-DF2": 0.96, "RPBE": 1.27, "ωB97M-V on a cluster": 1.13}, {"member": "α-cristobalite SiO₂(101) with 4.9 Si–CH₃ per nm²; site 1; (*O)₃Si(CH₃); bond to *O (a back bond)", "note": "It includes the relay's own desorption. In r²SCAN+rVV10 its surface after the step lies 0.99 eV above the lowest product found, so a better way to the gas may need up to that much less.", "r²SCAN+rVV10": 1.47, "CCSD(T) on a cluster": 1.43, "HSE06-D3(BJ)": 1.46, "rev-vdW-DF2": 1.49, "RPBE": 1.53, "ωB97M-V on a cluster": 1.41}, {"member": "α-cristobalite SiO₂(101) with 4.9 single silanols per nm²; site 1; (*O)₃Si(CH₃); bond to *O (a back bond)", "note": "It includes the relay's own desorption. In r²SCAN+rVV10 its surface after the step lies 1.01 eV above the lowest product found, so a better way to the gas may need up to that much less.", "r²SCAN+rVV10": 1.95, "CCSD(T) on a cluster": 1.89, "HSE06-D3(BJ)": 1.98, "rev-vdW-DF2": 2.02, "RPBE": 2.01, "ωB97M-V on a cluster": 1.92}, {"member": "β-Si₃N₄(0001) with 6.0 NH₂ and 6.0 NH per nm²; site 1; (*N)₂(*NH)Si(CH₃); bond to *NH (a back bond)", "note": "Its own record lists a doubt. The bond may stay as a dative one, so this is an addition across it. In its adsorbed complex a proton is shared or has passed to a base. It includes the relay's own desorption. In r²SCAN+rVV10 its surface after the step lies 0.23 eV above the lowest product found, so a better way to the gas may need up to that much less.", "r²SCAN+rVV10": 2.0, "CCSD(T) on a cluster": 1.87, "HSE06-D3(BJ)": 1.99, "rev-vdW-DF2": 1.95, "RPBE": 1.81, "ωB97M-V on a cluster": 1.86}], "agreement": {"margin": 0.03, "all methods but CCSD(T) on a cluster and RPBE and ωB97M-V on a cluster": {"on_each_member's_sign": {"agree": 6, "disagree": 0}, "on_each_pair's_order": {"agree": 14, "disagree": 1}}, "all methods": {"on_each_member's_sign": {"agree": 6, "disagree": 0}, "on_each_pair's_order": {"agree": 13, "disagree": 1, "too_close_to_tell": 1}}, "HSE06-D3(BJ) against r²SCAN+rVV10": {"on_each_member's_sign": {"agree": 6, "disagree": 0}, "on_each_pair's_order": {"agree": 14, "disagree": 0, "too_close_to_tell": 1}, "mean_difference": 0.122, "mean_absolute_difference_as_percent_of_the_mean_size": 7.5, "mean_absolute_difference_in_changes_between_members_as_percent_of_their_mean_size": 18.8}, "rev-vdW-DF2 against r²SCAN+rVV10": {"on_each_member's_sign": {"agree": 6, "disagree": 0}, "on_each_pair's_order": {"agree": 14, "disagree": 1}, "mean_difference": -0.00167, "mean_absolute_difference_as_percent_of_the_mean_size": 2.2, "mean_absolute_difference_in_changes_between_members_as_percent_of_their_mean_size": 5.9}, "CCSD(T) on a cluster against r²SCAN+rVV10": {"on_each_member's_sign": {"agree": 6, "disagree": 0}, "on_each_pair's_order": {"agree": 14, "disagree": 0, "too_close_to_tell": 1}, "mean_difference": 0.142, "mean_absolute_difference_as_percent_of_the_mean_size": 12.7, "mean_absolute_difference_in_changes_between_members_as_percent_of_their_mean_size": 33.9}, "RPBE against r²SCAN+rVV10": {"on_each_member's_sign": {"agree": 6, "disagree": 0}, "on_each_pair's_order": {"agree": 13, "disagree": 1, "too_close_to_tell": 1}, "mean_difference": 0.27, "mean_absolute_difference_as_percent_of_the_mean_size": 19.5, "mean_absolute_difference_in_changes_between_members_as_percent_of_their_mean_size": 51.6}, "ωB97M-V on a cluster against r²SCAN+rVV10": {"on_each_member's_sign": {"agree": 6, "disagree": 0}, "on_each_pair's_order": {"agree": 14, "disagree": 1}, "mean_difference": 0.07, "mean_absolute_difference_as_percent_of_the_mean_size": 8.6, "mean_absolute_difference_in_changes_between_members_as_percent_of_their_mean_size": 23.9}}}, {"quantity": "the saddle's energy from the gas, in eV", "methods_and_checks": ["Plane-wave PAW DFT on slabs in VASP 6.6.1, with no zero-point terms. A learned potential proposed the structures, r²SCAN+rVV10 converged them, and any other method is a single point on those. Where 17 saddles from the same search were set against experiments, mostly for small molecules on silicon and metals, r²SCAN+rVV10's energy from the gas was off by 0.38 eV on average (70% of their mean size), and too low in 16. Against seven measured activation energies of eliminations from silanes, halodisilanes and germanes in the gas, r²SCAN+rVV10 with zero-point terms was off by 0.18 eV on average (8%), and missed our mark on the changes between like reactions (0.28 eV off, or about 100% of their mean size). On those molecules ωB97M-V (7%) and CCSD(T) (5%) met our marks. The highest step of one atom's removal didn't predict the measured activation energies of eight whole etches of Si and SiO₂, and missed our mark. Three of those, all by halogens or their atoms, had a stage for which no path to a stable product was found, and the other five were off by 0.8 eV on average (about 80%). These checks, and any counts of repeated searches, are from calculations in our DFT code, another code. The quickest 26 of 28 steps that were searched afresh in both codes had the same sort of outcome, though in one a search found only a part of the path. Their r²SCAN+rVV10 barriers and other energies differed by a mean 0.018 eV (under 2%), and by at most 0.05 eV but for two reaction energies (0.13 and 0.28 eV), whose searches probably found different products. The other 2 weren't compared. RPBE has no dispersion term, so can put a state that dispersion binds, as it does a large adsorbed molecule, far too high. The methods' agreement is therefore also counted without it. A value “on a cluster” is a hybrid's on the slab, corrected to the named method on a cluster that is cut from it, and so isn't independent of that hybrid's."], "members": [{"member": "Si(111), with one CH₃ on each top Si atom; site 1; (*Si)₃Si(CH₃); bond to *Si (a back bond)", "r²SCAN+rVV10": 2.28, "CCSD(T) on a cluster": 3.01, "HSE06-D3(BJ)": 2.74, "rev-vdW-DF2": 2.32, "RPBE": 3.73, "ωB97M-V on a cluster": 2.78}, {"member": "amorphous SiO₂ with 4.1 Si–CH₃ per nm²; site 1; (*O)₃Si(CH₃); bond to *O (a back bond)", "note": "Its own record lists a doubt. Its layer is crowded, and the value includes that strain or its relief.", "r²SCAN+rVV10": -0.25, "CCSD(T) on a cluster": 0.16, "HSE06-D3(BJ)": 0.0, "rev-vdW-DF2": -0.17, "RPBE": 0.75, "ωB97M-V on a cluster": 0.01}, {"member": "amorphous SiO₂ with 4.1 Si–CH₃ per nm²; site 3; (*O)₃Si(CH₃); bond to *O (a back bond)", "note": "Its own record lists a doubt. Its layer is crowded, and the value includes that strain or its relief.", "r²SCAN+rVV10": -0.15, "CCSD(T) on a cluster": 0.25, "HSE06-D3(BJ)": 0.09, "rev-vdW-DF2": -0.12, "RPBE": 0.84, "ωB97M-V on a cluster": 0.1}, {"member": "α-cristobalite SiO₂(101) with 4.9 Si–CH₃ per nm²; site 1; (*O)₃Si(CH₃); bond to *O (a back bond)", "r²SCAN+rVV10": 0.36, "CCSD(T) on a cluster": 0.66, "HSE06-D3(BJ)": 0.55, "rev-vdW-DF2": 0.49, "RPBE": 1.34, "ωB97M-V on a cluster": 0.5}, {"member": "α-cristobalite SiO₂(101) with 4.9 single silanols per nm²; site 1; (*O)₃Si(CH₃); bond to *O (a back bond)", "r²SCAN+rVV10": 0.19, "CCSD(T) on a cluster": 0.42, "HSE06-D3(BJ)": 0.37, "rev-vdW-DF2": 0.36, "RPBE": 1.19, "ωB97M-V on a cluster": 0.31}, {"member": "β-Si₃N₄(0001) with 6.0 NH₂ and 6.0 NH per nm²; site 1; (*N)₂(*NH)Si(CH₃); bond to *NH (a back bond)", "note": "Its own record lists a doubt. The bond may stay as a dative one, so this is an addition across it. In its adsorbed complex a proton is shared or has passed to a base.", "r²SCAN+rVV10": -0.1, "CCSD(T) on a cluster": 0.23, "HSE06-D3(BJ)": 0.13, "rev-vdW-DF2": 0.01, "RPBE": 0.99, "ωB97M-V on a cluster": 0.08}], "agreement": {"margin": 0.03, "all methods but CCSD(T) on a cluster and RPBE and ωB97M-V on a cluster": {"on_each_member's_sign": {"agree": 3, "disagree": 2, "too_close_to_tell": 1}, "on_each_pair's_order": {"agree": 15, "disagree": 0}}, "all methods": {"on_each_member's_sign": {"agree": 3, "disagree": 3}, "on_each_pair's_order": {"agree": 14, "disagree": 0, "too_close_to_tell": 1}}, "HSE06-D3(BJ) against r²SCAN+rVV10": {"on_each_member's_sign": {"agree": 3, "disagree": 2, "too_close_to_tell": 1}, "on_each_pair's_order": {"agree": 15, "disagree": 0}, "mean_difference": 0.258, "mean_absolute_difference_as_percent_of_the_mean_size": 46.5, "mean_absolute_difference_in_changes_between_members_as_percent_of_their_mean_size": 11.0}, "rev-vdW-DF2 against r²SCAN+rVV10": {"on_each_member's_sign": {"agree": 5, "disagree": 0, "too_close_to_tell": 1}, "on_each_pair's_order": {"agree": 15, "disagree": 0}, "mean_difference": 0.0933, "mean_absolute_difference_as_percent_of_the_mean_size": 16.8, "mean_absolute_difference_in_changes_between_members_as_percent_of_their_mean_size": 6.9}, "CCSD(T) on a cluster against r²SCAN+rVV10": {"on_each_member's_sign": {"agree": 3, "disagree": 3}, "on_each_pair's_order": {"agree": 14, "disagree": 0, "too_close_to_tell": 1}, "mean_difference": 0.4, "mean_absolute_difference_as_percent_of_the_mean_size": 72.1, "mean_absolute_difference_in_changes_between_members_as_percent_of_their_mean_size": 20.0}, "RPBE against r²SCAN+rVV10": {"on_each_member's_sign": {"agree": 3, "disagree": 3}, "on_each_pair's_order": {"agree": 15, "disagree": 0}, "mean_difference": 1.09, "mean_absolute_difference_as_percent_of_the_mean_size": 195.5, "mean_absolute_difference_in_changes_between_members_as_percent_of_their_mean_size": 18.3}, "ωB97M-V on a cluster against r²SCAN+rVV10": {"on_each_member's_sign": {"agree": 3, "disagree": 2, "too_close_to_tell": 1}, "on_each_pair's_order": {"agree": 14, "disagree": 0, "too_close_to_tell": 1}, "mean_difference": 0.242, "mean_absolute_difference_as_percent_of_the_mean_size": 43.5, "mean_absolute_difference_in_changes_between_members_as_percent_of_their_mean_size": 16.1}}}, {"quantity": "the adsorption energy, in eV", "methods_and_checks": ["Plane-wave PAW DFT on slabs in VASP 6.6.1, with no zero-point terms. A learned potential proposed the structures, r²SCAN+rVV10 converged them, and any other method is a single point on those. Where 17 saddles from the same search were set against experiments, mostly for small molecules on silicon and metals, r²SCAN+rVV10's energy from the gas was off by 0.38 eV on average (70% of their mean size), and too low in 16. Against seven measured activation energies of eliminations from silanes, halodisilanes and germanes in the gas, r²SCAN+rVV10 with zero-point terms was off by 0.18 eV on average (8%), and missed our mark on the changes between like reactions (0.28 eV off, or about 100% of their mean size). On those molecules ωB97M-V (7%) and CCSD(T) (5%) met our marks. The highest step of one atom's removal didn't predict the measured activation energies of eight whole etches of Si and SiO₂, and missed our mark. Three of those, all by halogens or their atoms, had a stage for which no path to a stable product was found, and the other five were off by 0.8 eV on average (about 80%). These checks, and any counts of repeated searches, are from calculations in our DFT code, another code. The quickest 26 of 28 steps that were searched afresh in both codes had the same sort of outcome, though in one a search found only a part of the path. Their r²SCAN+rVV10 barriers and other energies differed by a mean 0.018 eV (under 2%), and by at most 0.05 eV but for two reaction energies (0.13 and 0.28 eV), whose searches probably found different products. The other 2 weren't compared. RPBE has no dispersion term, so can put a state that dispersion binds, as it does a large adsorbed molecule, far too high. The methods' agreement is therefore also counted without it. A value “on a cluster” is a hybrid's on the slab, corrected to the named method on a cluster that is cut from it, and so isn't independent of that hybrid's."], "members": [{"member": "Si(111), with one CH₃ on each top Si atom; site 1; (*Si)₃Si(CH₃); bond to *Si (a back bond)", "r²SCAN+rVV10": -0.7, "CCSD(T) on a cluster": -0.56, "HSE06-D3(BJ)": -0.63, "rev-vdW-DF2": -0.63, "RPBE": -0.28, "ωB97M-V on a cluster": -0.59}, {"member": "amorphous SiO₂ with 4.1 Si–CH₃ per nm²; site 1; (*O)₃Si(CH₃); bond to *O (a back bond)", "note": "Its own record lists a doubt. Its layer is crowded, and the value includes that strain or its relief.", "r²SCAN+rVV10": -1.09, "CCSD(T) on a cluster": -0.97, "HSE06-D3(BJ)": -1.04, "rev-vdW-DF2": -1.05, "RPBE": -0.52, "ωB97M-V on a cluster": -1.0}, {"member": "amorphous SiO₂ with 4.1 Si–CH₃ per nm²; site 3; (*O)₃Si(CH₃); bond to *O (a back bond)", "note": "Its own record lists a doubt. Its layer is crowded, and the value includes that strain or its relief.", "r²SCAN+rVV10": -1.14, "CCSD(T) on a cluster": -0.98, "HSE06-D3(BJ)": -1.07, "rev-vdW-DF2": -1.08, "RPBE": -0.43, "ωB97M-V on a cluster": -1.03}, {"member": "α-cristobalite SiO₂(101) with 4.9 Si–CH₃ per nm²; site 1; (*O)₃Si(CH₃); bond to *O (a back bond)", "r²SCAN+rVV10": -0.99, "CCSD(T) on a cluster": -0.78, "HSE06-D3(BJ)": -0.84, "rev-vdW-DF2": -0.87, "RPBE": -0.18, "ωB97M-V on a cluster": -0.82}, {"member": "α-cristobalite SiO₂(101) with 4.9 single silanols per nm²; site 1; (*O)₃Si(CH₃); bond to *O (a back bond)", "r²SCAN+rVV10": -1.42, "CCSD(T) on a cluster": -1.2, "HSE06-D3(BJ)": -1.33, "rev-vdW-DF2": -1.32, "RPBE": -0.76, "ωB97M-V on a cluster": -1.26}, {"member": "β-Si₃N₄(0001) with 6.0 NH₂ and 6.0 NH per nm²; site 1; (*N)₂(*NH)Si(CH₃); bond to *NH (a back bond)", "note": "Its own record lists a doubt. The bond may stay as a dative one, so this is an addition across it. In its adsorbed complex a proton is shared or has passed to a base.", "r²SCAN+rVV10": -1.45, "CCSD(T) on a cluster": -1.11, "HSE06-D3(BJ)": -1.28, "rev-vdW-DF2": -1.34, "RPBE": -0.64, "ωB97M-V on a cluster": -1.2}], "agreement": {"margin": 0.03, "all methods but CCSD(T) on a cluster and RPBE and ωB97M-V on a cluster": {"on_each_member's_sign": {"agree": 6, "disagree": 0}, "on_each_pair's_order": {"agree": 13, "disagree": 0, "too_close_to_tell": 2}}, "all methods": {"on_each_member's_sign": {"agree": 6, "disagree": 0}, "on_each_pair's_order": {"agree": 12, "disagree": 2, "too_close_to_tell": 1}}, "HSE06-D3(BJ) against r²SCAN+rVV10": {"on_each_member's_sign": {"agree": 6, "disagree": 0}, "on_each_pair's_order": {"agree": 13, "disagree": 0, "too_close_to_tell": 2}, "mean_difference": 0.1, "mean_absolute_difference_as_percent_of_the_mean_size": 8.8, "mean_absolute_difference_in_changes_between_members_as_percent_of_their_mean_size": 16.9}, "rev-vdW-DF2 against r²SCAN+rVV10": {"on_each_member's_sign": {"agree": 6, "disagree": 0}, "on_each_pair's_order": {"agree": 13, "disagree": 0, "too_close_to_tell": 2}, "mean_difference": 0.0833, "mean_absolute_difference_as_percent_of_the_mean_size": 7.4, "mean_absolute_difference_in_changes_between_members_as_percent_of_their_mean_size": 11.4}, "CCSD(T) on a cluster against r²SCAN+rVV10": {"on_each_member's_sign": {"agree": 6, "disagree": 0}, "on_each_pair's_order": {"agree": 13, "disagree": 0, "too_close_to_tell": 2}, "mean_difference": 0.198, "mean_absolute_difference_as_percent_of_the_mean_size": 17.5, "mean_absolute_difference_in_changes_between_members_as_percent_of_their_mean_size": 27.3}, "RPBE against r²SCAN+rVV10": {"on_each_member's_sign": {"agree": 6, "disagree": 0}, "on_each_pair's_order": {"agree": 12, "disagree": 2, "too_close_to_tell": 1}, "mean_difference": 0.663, "mean_absolute_difference_as_percent_of_the_mean_size": 58.6, "mean_absolute_difference_in_changes_between_members_as_percent_of_their_mean_size": 53.4}, "ωB97M-V on a cluster against r²SCAN+rVV10": {"on_each_member's_sign": {"agree": 6, "disagree": 0}, "on_each_pair's_order": {"agree": 13, "disagree": 0, "too_close_to_tell": 2}, "mean_difference": 0.148, "mean_absolute_difference_as_percent_of_the_mean_size": 13.1, "mean_absolute_difference_in_changes_between_members_as_percent_of_their_mean_size": 20.2}}}, {"quantity": "the reaction energy, in eV", "methods_and_checks": ["Plane-wave PAW DFT on slabs in VASP 6.6.1, with no zero-point terms. A learned potential proposed the structures, r²SCAN+rVV10 converged them, and any other method is a single point on those. Where 17 saddles from the same search were set against experiments, mostly for small molecules on silicon and metals, r²SCAN+rVV10's energy from the gas was off by 0.38 eV on average (70% of their mean size), and too low in 16. Against seven measured activation energies of eliminations from silanes, halodisilanes and germanes in the gas, r²SCAN+rVV10 with zero-point terms was off by 0.18 eV on average (8%), and missed our mark on the changes between like reactions (0.28 eV off, or about 100% of their mean size). On those molecules ωB97M-V (7%) and CCSD(T) (5%) met our marks. The highest step of one atom's removal didn't predict the measured activation energies of eight whole etches of Si and SiO₂, and missed our mark. Three of those, all by halogens or their atoms, had a stage for which no path to a stable product was found, and the other five were off by 0.8 eV on average (about 80%). These checks, and any counts of repeated searches, are from calculations in our DFT code, another code. The quickest 26 of 28 steps that were searched afresh in both codes had the same sort of outcome, though in one a search found only a part of the path. Their r²SCAN+rVV10 barriers and other energies differed by a mean 0.018 eV (under 2%), and by at most 0.05 eV but for two reaction energies (0.13 and 0.28 eV), whose searches probably found different products. The other 2 weren't compared. RPBE has no dispersion term, so can put a state that dispersion binds, as it does a large adsorbed molecule, far too high. The methods' agreement is therefore also counted without it. A value “on a cluster” is a hybrid's on the slab, corrected to the named method on a cluster that is cut from it, and so isn't independent of that hybrid's."], "members": [{"member": "Si(111), with one CH₃ on each top Si atom; site 1; (*Si)₃Si(CH₃); bond to *Si (a back bond)", "note": "It's to the lowest product found, which is at another bond or site than the path. The path's own is +0.08 eV in r²SCAN+rVV10.", "r²SCAN+rVV10": -0.07, "HSE06-D3(BJ)": 0.17, "rev-vdW-DF2": 0.05, "RPBE": 0.71}, {"member": "amorphous SiO₂ with 4.1 Si–CH₃ per nm²; site 1; (*O)₃Si(CH₃); bond to *O (a back bond)", "note": "Its own record lists a doubt. Its layer is crowded, and the value includes that strain or its relief. It's to the lowest product found, which is at another bond or site than the path. The path's own is -0.21 eV in r²SCAN+rVV10.", "r²SCAN+rVV10": -2.15, "HSE06-D3(BJ)": -2.07, "rev-vdW-DF2": -2.04, "RPBE": -2.0}, {"member": "amorphous SiO₂ with 4.1 Si–CH₃ per nm²; site 3; (*O)₃Si(CH₃); bond to *O (a back bond)", "note": "Its own record lists a doubt. Its layer is crowded, and the value includes that strain or its relief. It's to the lowest product found, which is at another bond or site than the path. The path's own is -1.64 eV in r²SCAN+rVV10.", "r²SCAN+rVV10": -1.86, "HSE06-D3(BJ)": -1.81, "rev-vdW-DF2": -1.82, "RPBE": -1.7}, {"member": "α-cristobalite SiO₂(101) with 4.9 Si–CH₃ per nm²; site 1; (*O)₃Si(CH₃); bond to *O (a back bond)", "note": "It's to the lowest product found, which is at another bond or site than the path. The path's own is +0.48 eV in r²SCAN+rVV10.", "r²SCAN+rVV10": -0.51, "HSE06-D3(BJ)": -0.35, "rev-vdW-DF2": -0.42, "RPBE": -0.05}, {"member": "α-cristobalite SiO₂(101) with 4.9 single silanols per nm²; site 1; (*O)₃Si(CH₃); bond to *O (a back bond)", "note": "It's to the lowest product found, which is at another bond or site than the path. The path's own is +0.53 eV in r²SCAN+rVV10.", "r²SCAN+rVV10": -0.48, "HSE06-D3(BJ)": -0.34, "rev-vdW-DF2": -0.38, "RPBE": -0.06}, {"member": "β-Si₃N₄(0001) with 6.0 NH₂ and 6.0 NH per nm²; site 1; (*N)₂(*NH)Si(CH₃); bond to *NH (a back bond)", "note": "Its own record lists a doubt. The bond may stay as a dative one, so this is an addition across it. In its adsorbed complex a proton is shared or has passed to a base. It's to the lowest product found. The path's own is +0.55 eV in r²SCAN+rVV10. ", "r²SCAN+rVV10": 0.32, "HSE06-D3(BJ)": 0.51, "rev-vdW-DF2": 0.41, "RPBE": 0.91}], "agreement": {"margin": 0.03, "all methods but RPBE": {"on_each_member's_sign": {"agree": 5, "disagree": 1}, "on_each_pair's_order": {"agree": 14, "disagree": 0, "too_close_to_tell": 1}}, "all methods": {"on_each_member's_sign": {"agree": 5, "disagree": 1}, "on_each_pair's_order": {"agree": 14, "disagree": 0, "too_close_to_tell": 1}}, "HSE06-D3(BJ) against r²SCAN+rVV10": {"on_each_member's_sign": {"agree": 5, "disagree": 1}, "on_each_pair's_order": {"agree": 14, "disagree": 0, "too_close_to_tell": 1}, "mean_difference": 0.143, "mean_absolute_difference_as_percent_of_the_mean_size": 16.0, "mean_absolute_difference_in_changes_between_members_as_percent_of_their_mean_size": 7.3}, "rev-vdW-DF2 against r²SCAN+rVV10": {"on_each_member's_sign": {"agree": 5, "disagree": 1}, "on_each_pair's_order": {"agree": 14, "disagree": 0, "too_close_to_tell": 1}, "mean_difference": 0.0917, "mean_absolute_difference_as_percent_of_the_mean_size": 10.2, "mean_absolute_difference_in_changes_between_members_as_percent_of_their_mean_size": 2.6}, "RPBE against r²SCAN+rVV10": {"on_each_member's_sign": {"agree": 5, "disagree": 1}, "on_each_pair's_order": {"agree": 14, "disagree": 0, "too_close_to_tell": 1}, "mean_difference": 0.427, "mean_absolute_difference_as_percent_of_the_mean_size": 47.5, "mean_absolute_difference_in_changes_between_members_as_percent_of_their_mean_size": 25.2}}}]}